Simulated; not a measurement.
{"material": "amorphous Al₀.₅Y₀.₅O₁.₀₉N₀.₂₇ on 4H-SiC", "family": "amorphous insulators on GaN and silicon carbide", "design": {"channel": "4H-SiC", "host": "Al", "guest": "Y", "share": 0.5, "nitrogen": 0.2}, "what": "one periodic stack of amorphous Al₀.₅Y₀.₅O₁.₀₉N₀.₂₇ and 4H-SiC(0001), with two interfaces", "formula": "Al22Y22C120H24N14O57Si120", "method": "Quenched from the melt with the learned potential PET-MAD, and partly relaxed in r²SCAN with the channel's inner planes held. The barriers use this stack's line-up, HSE06 edges for the channel, and dielectric-dependent PBE0 edges for the vibrating glass. The channel is two mirrored halves, whose backs are capped with hydrogen and face each other across a gap.", "check_against_measurements": {"summary": "Barriers for holes were compared with 18 photoemission values from three groups, mostly of simple oxides on GaN. A change of insulator within one group's values was 0.63 eV off, against 1.03 eV for predicting no change, but among the metal oxides alone it was hardly better than predicting no change. Barriers for electrons failed the same check (1.6 eV off, no better than no change), and oxynitrides, the interface's own dipole and the other properties are unchecked.", "properties": {"barrier for holes": {"bar": "missed, with an error in a change of 0.63 eV, where 0.5 was allowed and predicting no change gives 1.03", "least_change_taken_as_resolved": "0.65 eV"}}, "failed": {"barrier for electrons": "an error in a change of 1.63 eV, against a bar of 0.50 and 1.60 for predicting no change"}}, "known_limit": "Against 12 measured cases on GaN and SiC, ten of this method's conduction edges were within about 0.8 eV, as often high as low. MgO's was about 3 eV too low, and that of an oxide of Al and Ti 1.5 eV too high. So a change in the barrier for electrons between insulators was no better than predicting none.", "caveats": ["By our own rule, a cell is partly crystallised if its cations' strongest Bragg peak is over half a perfect crystal's. Glassy ones have 0.15 to 0.4 of it, and some lie between.", "The hybrid's gaps of these glasses can miss those of real films by about 2 eV either way. Silica's is 9.9 eV against a measured 8.9 (Afanas'ev and Stesmans, 2000), and MgO's barriers on GaN are 2.3 eV for holes and 0.1 for electrons, against a measured 1.2 and 2.8 (Supardan and colleagues, 2019)."], "against_photoemission": "This very pair wasn't compared. In the check's Al₂O₃ on 4H-SiC, the insulator's conduction edge over the channel's valence edge is 0.82 eV below one group's measured value, and the barrier for holes is 0.71 eV above one group's measured value. In the check's Al₂Hf₂O₇ on 4H-SiC, the insulator's conduction edge over the channel's valence edge is 0.24 eV below one group's measured value, and the barrier for holes is 1.01 eV above one group's measured value. Nitrogen moves the valence edge, and this design may miss by another amount.", "quench_ps": 13.8, "partly_crystallised": false, "strongest_bragg_peak_of_the_cations": 0.226, "barriers_ev": {"electrons": 0.467, "holes": 1.289}, "r2scan_gap_at_one_k_point_ev": 1.309, "largest_force_left_ev_angstrom": 0.062, "structure_from_learned_potential": {"lattice_angstrom": [[9.228, 5.328, 0.0], [-9.228, 5.328, 0.0], [0.0, 0.0, 46.106]], "sites_fractional": [["Si", 0.9993, 0.5034, 0.5948], ["Si", 0.1652, 0.8332, 0.5953], ["Si", 0.992, 0.9998, 0.5931], ["Si", 0.1605, 0.3344, 0.5952], ["Si", 0.3326, 0.6682, 0.5955], ["Si", 0.3272, 0.1664, 0.5953], ["Si", 0.4936, 0.4967, 0.5927], ["Si", 0.6607, 0.8324, 0.5915], ["Si", 0.4953, 0.0, 0.5927], ["Si", 0.666, 0.3372, 0.5976], ["Si", 0.8293, 0.6641, 0.596], ["Si", 0.8282, 0.1678, 0.5959], ["C", 0.167, 0.6691, 0.5812], ["C", 0.3283, 0.0011, 0.5811], ["C", 0.1616, 0.167, 0.5812], ["C", 0.3278, 0.4998, 0.5807], ["C", 0.4952, 0.8332, 0.5798], ["C", 0.4966, 0.3306, 0.5815], ["C", 0.6631, 0.6647, 0.5807], ["C", 0.8285, 0.0018, 0.5801], ["C", 0.664, 0.1694, 0.5816], ["C", 0.8306, 0.5005, 0.5814], ["C", 0.9968, 0.833, 0.582], ["C", 0.9954, 0.3328, 0.5816], ["Si", 0.1669, 0.6672, 0.5401], ["Si", 0.3323, 0.0004, 0.5398], ["Si", 0.1661, 0.167, 0.5399], ["Si", 0.3318, 0.5, 0.5398], ["Si", 0.4987, 0.833, 0.5392], ["Si", 0.4998, 0.3323, 0.5402], ["Si", 0.6664, 0.6658, 0.5396], ["Si", 0.8327, 0.0011, 0.5394], ["Si", 0.6669, 0.1681, 0.5403], ["Si", 0.8325, 0.4998, 0.5404], ["Si", 0.9994, 0.8327, 0.5402], ["Si", 0.999, 0.333, 0.5403], ["C", 0.1667, 0.5, 0.5262], ["C", 0.3333, 0.8333, 0.5262], ["C", 0.1667, 1.0, 0.5262], ["C", 0.3333, 0.3333, 0.5262], ["C", 0.5, 0.6667, 0.5262], ["C", 0.5, 0.1667, 0.5262], ["C", 0.6667, 0.5, 0.5262], ["C", 0.8333, 0.8333, 0.5262], ["C", 0.6667, 1.0, 0.5262], ["C", 0.8333, 0.3333, 0.5262], ["C", 0.0, 0.6667, 0.5262], ["C", 0.0, 0.1667, 0.5262], ["Si", 0.1667, 0.5, 0.4852], ["Si", 0.3333, 0.8333, 0.4852], ["Si", 0.1667, 1.0, 0.4852], ["Si", 0.3333, 0.3333, 0.4852], ["Si", 0.5, 0.6667, 0.4852], ["Si", 0.5, 0.1667, 0.4852], ["Si", 0.6667, 0.5, 0.4852], ["Si", 0.8333, 0.8333, 0.4852], ["Si", 0.6667, 1.0, 0.4852], ["Si", 0.8333, 0.3333, 0.4852], ["Si", 0.0, 0.6667, 0.4852], ["Si", 0.0, 0.1667, 0.4852], ["C", 0.1667, 0.6667, 0.4715], ["C", 0.3333, 0.0, 0.4715], ["C", 0.1667, 0.1667, 0.4715], ["C", 0.3333, 0.5, 0.4715], ["C", 0.5, 0.8333, 0.4715], ["C", 0.5, 0.3333, 0.4715], ["C", 0.6667, 0.6667, 0.4715], ["C", 0.8333, 0.0, 0.4715], ["C", 0.6667, 0.1667, 0.4715], ["C", 0.8333, 0.5, 0.4715], ["C", 0.0, 0.8333, 0.4715], ["C", 0.0, 0.3333, 0.4715], ["Si", 0.1667, 0.6667, 0.4305], ["Si", 0.3333, 0.0, 0.4305], ["Si", 0.1667, 0.1667, 0.4305], ["Si", 0.3333, 0.5, 0.4305], ["Si", 0.5, 0.8333, 0.4305], ["Si", 0.5, 0.3333, 0.4305], ["Si", 0.6667, 0.6667, 0.4305], ["Si", 0.8333, 0.0, 0.4305], ["Si", 0.6667, 0.1667, 0.4305], ["Si", 0.8333, 0.5, 0.4305], ["Si", 0.0, 0.8333, 0.4305], ["Si", 0.0, 0.3333, 0.4305], ["C", 1.0, 0.5, 0.417], ["C", 0.1667, 0.8333, 0.417], ["C", 0.0, 0.0, 0.417], ["C", 0.1667, 0.3333, 0.417], ["C", 0.3333, 0.6667, 0.417], ["C", 0.3333, 0.1667, 0.417], ["C", 0.5, 0.5, 0.417], ["C", 0.6667, 0.8333, 0.417], ["C", 0.5, 1.0, 0.417], ["C", 0.6667, 0.3333, 0.417], ["C", 0.8333, 0.6667, 0.417], ["C", 0.8333, 0.1667, 0.417], ["Si", 1.0, 0.5, 0.3759], ["Si", 0.1667, 0.8333, 0.3759], ["Si", 0.0, 0.0, 0.3759], ["Si", 0.1667, 0.3333, 0.3759], ["Si", 0.3333, 0.6667, 0.3759], ["Si", 0.3333, 0.1667, 0.3759], ["Si", 0.5, 0.5, 0.3759], ["Si", 0.6667, 0.8333, 0.3759], ["Si", 0.5, 1.0, 0.3759], ["Si", 0.6667, 0.3333, 0.3759], ["Si", 0.8333, 0.6667, 0.3759], ["Si", 0.8333, 0.1667, 0.3759], ["C", 0.1667, 0.6667, 0.3623], ["C", 0.3333, 0.0, 0.3623], ["C", 0.1667, 0.1667, 0.3623], ["C", 0.3333, 0.5, 0.3623], ["C", 0.5, 0.8333, 0.3623], ["C", 0.5, 0.3333, 0.3623], ["C", 0.6667, 0.6667, 0.3623], ["C", 0.8333, 0.0, 0.3623], ["C", 0.6667, 0.1667, 0.3623], ["C", 0.8333, 0.5, 0.3623], ["C", 0.0, 0.8333, 0.3623], ["C", 0.0, 0.3333, 0.3623], ["H", 0.1667, 0.6667, 0.339], ["H", 0.3333, 0.0, 0.339], ["H", 0.1667, 0.1667, 0.339], ["H", 0.3333, 0.5, 0.339], ["H", 0.5, 0.8333, 0.339], ["H", 0.5, 0.3333, 0.339], ["H", 0.6667, 0.6667, 0.339], ["H", 0.8333, 0.0, 0.339], ["H", 0.6667, 0.1667, 0.339], ["H", 0.8333, 0.5, 0.339], ["H", 0.0, 0.8333, 0.339], ["H", 0.0, 0.3333, 0.339], ["Si", 0.0029, 0.507, 0.0001], ["Si", 0.1722, 0.8351, 0.9999], ["Si", 0.0103, 0.001, 0.9997], ["Si", 0.1622, 0.3297, 0.0009], ["Si", 0.3388, 0.6667, 0.0], ["Si", 0.3362, 0.1747, 0.0001], ["Si", 0.5062, 0.5072, 0.9995], ["Si", 0.6756, 0.8451, 0.9969], ["Si", 0.4976, 0.9968, 0.9974], ["Si", 0.6675, 0.3345, 0.9987], ["Si", 0.8345, 0.6703, 0.9999], ["Si", 0.8333, 0.1699, 0.0069], ["C", 0.1707, 0.6679, 0.0138], ["C", 0.3363, 0.0049, 0.013], ["C", 0.1681, 0.1681, 0.0147], ["C", 0.3335, 0.4971, 0.0134], ["C", 0.505, 0.836, 0.0127], ["C", 0.5045, 0.3388, 0.0134], ["C", 0.671, 0.6755, 0.0128], ["C", 0.8419, 0.0056, 0.0133], ["C", 0.664, 0.1658, 0.0134], ["C", 0.8344, 0.5024, 0.0133], ["C", 0.0028, 0.8332, 0.0135], ["C", 0.0003, 0.3391, 0.0141], ["Si", 0.1674, 0.6671, 0.0546], ["Si", 0.334, 0.0007, 0.054], ["Si", 0.1672, 0.1667, 0.055], ["Si", 0.3337, 0.4993, 0.0544], ["Si", 0.5009, 0.8338, 0.0538], ["Si", 0.5009, 0.3345, 0.0543], ["Si", 0.667, 0.6684, 0.054], ["Si", 0.8345, 0.9999, 0.055], ["Si", 0.6651, 0.1662, 0.055], ["Si", 0.8333, 0.5007, 0.0543], ["Si", 0.0006, 0.8333, 0.0545], ["Si", 0.0005, 0.335, 0.0555], ["C", 0.1667, 0.5, 0.0681], ["C", 0.3333, 0.8333, 0.0681], ["C", 0.1667, 1.0, 0.0681], ["C", 0.3333, 0.3333, 0.0681], ["C", 0.5, 0.6667, 0.0681], ["C", 0.5, 0.1667, 0.0681], ["C", 0.6667, 0.5, 0.0681], ["C", 0.8333, 0.8333, 0.0681], ["C", 0.6667, 1.0, 0.0681], ["C", 0.8333, 0.3333, 0.0681], ["C", 0.0, 0.6667, 0.0681], ["C", 0.0, 0.1667, 0.0681], ["Si", 0.1667, 0.5, 0.1092], ["Si", 0.3333, 0.8333, 0.1092], ["Si", 0.1667, 1.0, 0.1092], ["Si", 0.3333, 0.3333, 0.1092], ["Si", 0.5, 0.6667, 0.1092], ["Si", 0.5, 0.1667, 0.1092], ["Si", 0.6667, 0.5, 0.1092], ["Si", 0.8333, 0.8333, 0.1092], ["Si", 0.6667, 1.0, 0.1092], ["Si", 0.8333, 0.3333, 0.1092], ["Si", 0.0, 0.6667, 0.1092], ["Si", 0.0, 0.1667, 0.1092], ["C", 0.1667, 0.6667, 0.1229], ["C", 0.3333, 0.0, 0.1229], ["C", 0.1667, 0.1667, 0.1229], ["C", 0.3333, 0.5, 0.1229], ["C", 0.5, 0.8333, 0.1229], ["C", 0.5, 0.3333, 0.1229], ["C", 0.6667, 0.6667, 0.1229], ["C", 0.8333, 0.0, 0.1229], ["C", 0.6667, 0.1667, 0.1229], ["C", 0.8333, 0.5, 0.1229], ["C", 0.0, 0.8333, 0.1229], ["C", 0.0, 0.3333, 0.1229], ["Si", 0.1667, 0.6667, 0.1638], ["Si", 0.3333, 0.0, 0.1638], ["Si", 0.1667, 0.1667, 0.1638], ["Si", 0.3333, 0.5, 0.1638], ["Si", 0.5, 0.8333, 0.1638], ["Si", 0.5, 0.3333, 0.1638], ["Si", 0.6667, 0.6667, 0.1638], ["Si", 0.8333, 0.0, 0.1638], ["Si", 0.6667, 0.1667, 0.1638], ["Si", 0.8333, 0.5, 0.1638], ["Si", 0.0, 0.8333, 0.1638], ["Si", 0.0, 0.3333, 0.1638], ["C", 1.0, 0.5, 0.1774], ["C", 0.1667, 0.8333, 0.1774], ["C", 0.0, 0.0, 0.1774], ["C", 0.1667, 0.3333, 0.1774], ["C", 0.3333, 0.6667, 0.1774], ["C", 0.3333, 0.1667, 0.1774], ["C", 0.5, 0.5, 0.1774], ["C", 0.6667, 0.8333, 0.1774], ["C", 0.5, 1.0, 0.1774], ["C", 0.6667, 0.3333, 0.1774], ["C", 0.8333, 0.6667, 0.1774], ["C", 0.8333, 0.1667, 0.1774], ["Si", 1.0, 0.5, 0.2184], ["Si", 0.1667, 0.8333, 0.2184], ["Si", 0.0, 0.0, 0.2184], ["Si", 0.1667, 0.3333, 0.2184], ["Si", 0.3333, 0.6667, 0.2184], ["Si", 0.3333, 0.1667, 0.2184], ["Si", 0.5, 0.5, 0.2184], ["Si", 0.6667, 0.8333, 0.2184], ["Si", 0.5, 1.0, 0.2184], ["Si", 0.6667, 0.3333, 0.2184], ["Si", 0.8333, 0.6667, 0.2184], ["Si", 0.8333, 0.1667, 0.2184], ["C", 0.1667, 0.6667, 0.2321], ["C", 0.3333, 0.0, 0.2321], ["C", 0.1667, 0.1667, 0.2321], ["C", 0.3333, 0.5, 0.2321], ["C", 0.5, 0.8333, 0.2321], ["C", 0.5, 0.3333, 0.2321], ["C", 0.6667, 0.6667, 0.2321], ["C", 0.8333, 0.0, 0.2321], ["C", 0.6667, 0.1667, 0.2321], ["C", 0.8333, 0.5, 0.2321], ["C", 0.0, 0.8333, 0.2321], ["C", 0.0, 0.3333, 0.2321], ["H", 0.1667, 0.6667, 0.2553], ["H", 0.3333, 0.0, 0.2553], ["H", 0.1667, 0.1667, 0.2553], ["H", 0.3333, 0.5, 0.2553], ["H", 0.5, 0.8333, 0.2553], ["H", 0.5, 0.3333, 0.2553], ["H", 0.6667, 0.6667, 0.2553], ["H", 0.8333, 0.0, 0.2553], ["H", 0.6667, 0.1667, 0.2553], ["H", 0.8333, 0.5, 0.2553], ["H", 0.0, 0.8333, 0.2553], ["H", 0.0, 0.3333, 0.2553], ["O", 0.4567, 0.1706, 0.9154], ["O", 0.5366, 0.7966, 0.9116], ["O", 0.7144, 0.8033, 0.7322], ["O", 0.5132, 0.5203, 0.9641], ["O", 0.7811, 0.0205, 0.8636], ["Al", 0.7907, 0.7695, 0.7008], ["O", 0.3772, 0.4135, 0.6797], ["O", 0.0117, 0.5104, 0.6293], ["N", 0.1674, 0.7267, 0.8003], ["O", 0.5577, 0.4205, 0.8507], ["O", 0.1249, 0.1355, 0.6897], ["Y", 0.5859, 0.5913, 0.8104], ["Y", 0.6947, 0.4208, 0.7464], ["Al", 0.7557, 0.5116, 0.6573], ["N", 0.2073, 0.4689, 0.8041], ["Al", 0.643, 0.1554, 0.6453], ["Al", 0.7989, 0.184, 0.8781], ["O", 0.3071, 0.1714, 0.6317], ["O", 0.9973, 0.5141, 0.9635], ["N", 0.0873, 0.1295, 0.8219], ["Y", 0.1493, 0.0077, 0.7255], ["N", 0.5015, 0.9988, 0.9607], ["O", 0.1111, 0.1995, 0.7454], ["Al", 0.2786, 0.6489, 0.7845], ["N", 0.1308, 0.7976, 0.9079], ["Y", 0.5461, 0.8531, 0.8673], ["Y", 0.2111, 0.0048, 0.9338], ["N", 0.9837, 0.8249, 0.6996], ["O", 0.5818, 0.0681, 0.6798], ["Al", 0.6576, 0.8184, 0.7678], ["O", 0.4749, 0.4818, 0.6282], ["O", 0.3926, 0.3567, 0.8018], ["N", 0.7088, 0.8799, 0.9603], ["O", 0.6969, 0.2694, 0.775], ["O", 0.3406, 0.6579, 0.9653], ["Al", 0.6031, 0.9375, 0.9379], ["O", 0.187, 0.9644, 0.8533], ["O", 0.5077, 0.4849, 0.9043], ["O", 0.3524, 0.6814, 0.631], ["N", 0.8141, 0.1541, 0.6346], ["O", 0.9692, 0.9964, 0.6294], ["Y", 0.3256, 0.3749, 0.9378], ["Al", 0.1818, 0.8158, 0.8699], ["Al", 0.0673, 0.2377, 0.7097], ["O", 0.8222, 0.6564, 0.6313], ["O", 0.9158, 0.5981, 0.7409], ["Al", 0.2271, 0.322, 0.8219], ["O", 0.1772, 0.8438, 0.6311], ["O", 0.8776, 0.4966, 0.6824], ["O", 0.4732, 0.0645, 0.8011], ["N", 0.6707, 0.3355, 0.6354], ["O", 0.9818, 0.3302, 0.8712], ["O", 0.8523, 0.7944, 0.8951], ["Al", 0.5943, 0.0798, 0.7714], ["O", 0.1307, 0.3089, 0.9659], ["Y", 0.1975, 0.6558, 0.934], ["Y", 0.339, 0.8363, 0.6624], ["Y", 0.9505, 0.7003, 0.7825], ["N", 0.7183, 0.0101, 0.7673], ["Y", 0.5338, 0.6622, 0.6598], ["O", 0.1772, 0.8309, 0.965], ["Y", 0.1207, 0.5555, 0.8391], ["O", 0.537, 0.6624, 0.8518], ["Y", 0.9387, 0.1213, 0.9414], ["O", 0.8272, 0.6557, 0.9639], ["O", 0.4839, 0.6982, 0.7841], ["O", 0.8216, 0.5257, 0.9124], ["N", 0.0997, 0.1628, 0.9057], ["Y", 0.6183, 0.349, 0.8907], ["Al", 0.3197, 0.3337, 0.6462], ["O", 0.0846, 0.9375, 0.7714], ["Y", 0.6923, 0.9969, 0.715], ["Al", 0.8318, 0.5004, 0.9501], ["Al", 0.5868, 0.1671, 0.9402], ["O", 0.6629, 0.8368, 0.6271], ["O", 0.2148, 0.4766, 0.9126], ["Al", 0.4586, 0.4935, 0.8685], ["O", 0.5099, 0.0414, 0.7365], ["N", 0.6788, 0.3336, 0.9619], ["Al", 0.941, 0.692, 0.8941], ["O", 0.1477, 0.4228, 0.7002], ["O", 0.2714, 0.3904, 0.8597], ["Y", 0.9938, 0.0095, 0.8653], ["O", 0.5045, 0.464, 0.7407], ["O", 0.7294, 0.5135, 0.7943], ["N", 0.7238, 0.1292, 0.9179], ["O", 0.0248, 0.0006, 0.9643], ["Y", 0.6132, 0.2938, 0.8174], ["O", 0.3277, 0.1919, 0.9651], ["O", 0.7569, 0.8907, 0.6782], ["Y", 0.3019, 0.4129, 0.7614], ["Al", 0.2555, 0.6078, 0.7103], ["Y", 0.2427, 0.9772, 0.8082], ["Al", 0.4804, 0.1097, 0.7041], ["Y", 0.1126, 0.9694, 0.6594], ["O", 0.7832, 0.7983, 0.7916], ["Al", 0.1321, 0.3338, 0.8877], ["O", 0.4935, 0.0033, 0.6284], ["O", 0.8887, 0.1865, 0.7013], ["O", 0.3017, 0.005, 0.6914], ["Y", 0.9516, 0.0498, 0.7834], ["Y", 0.9795, 0.3718, 0.6638], ["O", 0.3038, 0.7565, 0.8608], ["Al", 0.8096, 0.9848, 0.645], ["O", 0.9991, 0.6603, 0.8594], ["O", 0.2656, 0.5966, 0.7477], ["N", 0.6739, 0.5868, 0.6854], ["O", 0.4237, 0.7256, 0.6922], ["Al", 0.515, 0.4378, 0.7026], ["O", 0.6901, 0.243, 0.8586], ["O", 0.1618, 0.6905, 0.6963], ["Al", 0.9843, 0.6521, 0.7044], ["O", 0.1657, 0.3352, 0.6315], ["O", 0.5478, 0.2923, 0.7082], ["Y", 0.6757, 0.6956, 0.9299]]}, "structure_after_r2scan": {"lattice_angstrom": [[9.228, 5.328, 0.0], [-9.228, 5.328, 0.0], [0.0, 0.0, 46.106]], "sites_fractional": [["Si", 0.0001, 0.5012, 0.5947], ["Si", 0.1662, 0.8309, 0.5951], ["Si", 0.9931, 0.9974, 0.5931], ["Si", 0.1619, 0.3325, 0.595], ["Si", 0.3336, 0.6661, 0.5952], ["Si", 0.3277, 0.1643, 0.5949], ["Si", 0.494, 0.4945, 0.5925], ["Si", 0.6613, 0.8303, 0.5916], ["Si", 0.4956, 0.998, 0.5926], ["Si", 0.6664, 0.3342, 0.5974], ["Si", 0.8298, 0.6615, 0.5957], ["Si", 0.8289, 0.1647, 0.5958], ["C", 0.1673, 0.6669, 0.5811], ["C", 0.3291, 0.9994, 0.5809], ["C", 0.162, 0.165, 0.5811], ["C", 0.3286, 0.4981, 0.5805], ["C", 0.4963, 0.8319, 0.5797], ["C", 0.4974, 0.3291, 0.5813], ["C", 0.6634, 0.6629, 0.5807], ["C", 0.8294, 0.9993, 0.58], ["C", 0.6644, 0.1669, 0.5814], ["C", 0.8314, 0.4983, 0.5812], ["C", 0.9975, 0.831, 0.582], ["C", 0.9962, 0.3309, 0.5816], ["Si", 0.1671, 0.6669, 0.5402], ["Si", 0.3323, 0.0001, 0.5398], ["Si", 0.166, 0.1666, 0.5399], ["Si", 0.3318, 0.4997, 0.5398], ["Si", 0.4988, 0.8328, 0.5393], ["Si", 0.4999, 0.3319, 0.5402], ["Si", 0.6663, 0.6655, 0.5397], ["Si", 0.8328, 0.0007, 0.5394], ["Si", 0.667, 0.1676, 0.5402], ["Si", 0.8325, 0.4993, 0.5404], ["Si", 0.9996, 0.8323, 0.5403], ["Si", 0.9991, 0.3325, 0.5403], ["C", 0.1667, 0.5, 0.5262], ["C", 0.3333, 0.8333, 0.5262], ["C", 0.1667, 1.0, 0.5262], ["C", 0.3333, 0.3333, 0.5262], ["C", 0.5, 0.6667, 0.5262], ["C", 0.5, 0.1667, 0.5262], ["C", 0.6667, 0.5, 0.5262], ["C", 0.8333, 0.8333, 0.5262], ["C", 0.6667, 1.0, 0.5262], ["C", 0.8333, 0.3333, 0.5262], ["C", 0.0, 0.6667, 0.5262], ["C", 0.0, 0.1667, 0.5262], ["Si", 0.1667, 0.5, 0.4852], ["Si", 0.3333, 0.8333, 0.4852], ["Si", 0.1667, 1.0, 0.4852], ["Si", 0.3333, 0.3333, 0.4852], ["Si", 0.5, 0.6667, 0.4852], ["Si", 0.5, 0.1667, 0.4852], ["Si", 0.6667, 0.5, 0.4852], ["Si", 0.8333, 0.8333, 0.4852], ["Si", 0.6667, 1.0, 0.4852], ["Si", 0.8333, 0.3333, 0.4852], ["Si", 0.0, 0.6667, 0.4852], ["Si", 0.0, 0.1667, 0.4852], ["C", 0.1667, 0.6667, 0.4715], ["C", 0.3333, 0.0, 0.4715], ["C", 0.1667, 0.1667, 0.4715], ["C", 0.3333, 0.5, 0.4715], ["C", 0.5, 0.8333, 0.4715], ["C", 0.5, 0.3333, 0.4715], ["C", 0.6667, 0.6667, 0.4715], ["C", 0.8333, 0.0, 0.4715], ["C", 0.6667, 0.1667, 0.4715], ["C", 0.8333, 0.5, 0.4715], ["C", 0.0, 0.8333, 0.4715], ["C", 0.0, 0.3333, 0.4715], ["Si", 0.1667, 0.6667, 0.4305], ["Si", 0.3333, 0.0, 0.4305], ["Si", 0.1667, 0.1667, 0.4305], ["Si", 0.3333, 0.5, 0.4305], ["Si", 0.5, 0.8333, 0.4305], ["Si", 0.5, 0.3333, 0.4305], ["Si", 0.6667, 0.6667, 0.4305], ["Si", 0.8333, 0.0, 0.4305], ["Si", 0.6667, 0.1667, 0.4305], ["Si", 0.8333, 0.5, 0.4305], ["Si", 0.0, 0.8333, 0.4305], ["Si", 0.0, 0.3333, 0.4305], ["C", 1.0, 0.5, 0.417], ["C", 0.1667, 0.8333, 0.417], ["C", 0.0, 0.0, 0.417], ["C", 0.1667, 0.3333, 0.417], ["C", 0.3333, 0.6667, 0.417], ["C", 0.3333, 0.1667, 0.417], ["C", 0.5, 0.5, 0.417], ["C", 0.6667, 0.8333, 0.417], ["C", 0.5, 1.0, 0.417], ["C", 0.6667, 0.3333, 0.417], ["C", 0.8333, 0.6667, 0.417], ["C", 0.8333, 0.1667, 0.417], ["Si", 1.0, 0.5, 0.3759], ["Si", 0.1667, 0.8333, 0.3759], ["Si", 0.0, 0.0, 0.3759], ["Si", 0.1667, 0.3333, 0.3759], ["Si", 0.3333, 0.6667, 0.3759], ["Si", 0.3333, 0.1667, 0.3759], ["Si", 0.5, 0.5, 0.3759], ["Si", 0.6667, 0.8333, 0.3759], ["Si", 0.5, 1.0, 0.3759], ["Si", 0.6667, 0.3333, 0.3759], ["Si", 0.8333, 0.6667, 0.3759], ["Si", 0.8333, 0.1667, 0.3759], ["C", 0.1667, 0.6667, 0.3623], ["C", 0.3333, 0.0, 0.3623], ["C", 0.1667, 0.1667, 0.3623], ["C", 0.3333, 0.5, 0.3623], ["C", 0.5, 0.8333, 0.3623], ["C", 0.5, 0.3333, 0.3623], ["C", 0.6667, 0.6667, 0.3623], ["C", 0.8333, 0.0, 0.3623], ["C", 0.6667, 0.1667, 0.3623], ["C", 0.8333, 0.5, 0.3623], ["C", 0.0, 0.8333, 0.3623], ["C", 0.0, 0.3333, 0.3623], ["H", 0.1667, 0.6667, 0.339], ["H", 0.3333, 0.0, 0.339], ["H", 0.1667, 0.1667, 0.339], ["H", 0.3333, 0.5, 0.339], ["H", 0.5, 0.8333, 0.339], ["H", 0.5, 0.3333, 0.339], ["H", 0.6667, 0.6667, 0.339], ["H", 0.8333, 0.0, 0.339], ["H", 0.6667, 0.1667, 0.339], ["H", 0.8333, 0.5, 0.339], ["H", 0.0, 0.8333, 0.339], ["H", 0.0, 0.3333, 0.339], ["Si", 0.0032, 0.5057, 0.0001], ["Si", 0.1718, 0.8335, 0.9996], ["Si", 0.0111, 0.9996, 0.9995], ["Si", 0.1622, 0.3278, 0.0007], ["Si", 0.3384, 0.6645, 0.9997], ["Si", 0.3365, 0.1735, 0.9998], ["Si", 0.5067, 0.5056, 0.9996], ["Si", 0.6756, 0.8425, 0.9967], ["Si", 0.4975, 0.9942, 0.9972], ["Si", 0.668, 0.3323, 0.9986], ["Si", 0.8344, 0.668, 0.9998], ["Si", 0.8327, 0.1678, 0.0084], ["C", 0.1712, 0.6669, 0.0136], ["C", 0.3364, 0.0036, 0.0126], ["C", 0.1686, 0.1669, 0.0146], ["C", 0.3334, 0.4957, 0.0132], ["C", 0.5045, 0.8337, 0.0126], ["C", 0.505, 0.3372, 0.0132], ["C", 0.6714, 0.6736, 0.0129], ["C", 0.842, 0.004, 0.0131], ["C", 0.6636, 0.1637, 0.0135], ["C", 0.8346, 0.5007, 0.0133], ["C", 0.0026, 0.8315, 0.0133], ["C", 0.0001, 0.3372, 0.0139], ["Si", 0.1674, 0.6671, 0.0544], ["Si", 0.3339, 0.0004, 0.0538], ["Si", 0.1675, 0.1664, 0.0548], ["Si", 0.3337, 0.4987, 0.0542], ["Si", 0.5006, 0.833, 0.0536], ["Si", 0.5009, 0.3343, 0.0541], ["Si", 0.6669, 0.668, 0.054], ["Si", 0.8346, 0.9998, 0.0551], ["Si", 0.6647, 0.1657, 0.0551], ["Si", 0.8332, 0.5005, 0.0543], ["Si", 0.0008, 0.833, 0.0543], ["Si", 0.0005, 0.3348, 0.0557], ["C", 0.1667, 0.5, 0.0681], ["C", 0.3333, 0.8333, 0.0681], ["C", 0.1667, 1.0, 0.0681], ["C", 0.3333, 0.3333, 0.0681], ["C", 0.5, 0.6667, 0.0681], ["C", 0.5, 0.1667, 0.0681], ["C", 0.6667, 0.5, 0.0681], ["C", 0.8333, 0.8333, 0.0681], ["C", 0.6667, 1.0, 0.0681], ["C", 0.8333, 0.3333, 0.0681], ["C", 0.0, 0.6667, 0.0681], ["C", 0.0, 0.1667, 0.0681], ["Si", 0.1667, 0.5, 0.1092], ["Si", 0.3333, 0.8333, 0.1092], ["Si", 0.1667, 1.0, 0.1092], ["Si", 0.3333, 0.3333, 0.1092], ["Si", 0.5, 0.6667, 0.1092], ["Si", 0.5, 0.1667, 0.1092], ["Si", 0.6667, 0.5, 0.1092], ["Si", 0.8333, 0.8333, 0.1092], ["Si", 0.6667, 1.0, 0.1092], ["Si", 0.8333, 0.3333, 0.1092], ["Si", 0.0, 0.6667, 0.1092], ["Si", 0.0, 0.1667, 0.1092], ["C", 0.1667, 0.6667, 0.1229], ["C", 0.3333, 0.0, 0.1229], ["C", 0.1667, 0.1667, 0.1229], ["C", 0.3333, 0.5, 0.1229], ["C", 0.5, 0.8333, 0.1229], ["C", 0.5, 0.3333, 0.1229], ["C", 0.6667, 0.6667, 0.1229], ["C", 0.8333, 0.0, 0.1229], ["C", 0.6667, 0.1667, 0.1229], ["C", 0.8333, 0.5, 0.1229], ["C", 0.0, 0.8333, 0.1229], ["C", 0.0, 0.3333, 0.1229], ["Si", 0.1667, 0.6667, 0.1638], ["Si", 0.3333, 0.0, 0.1638], ["Si", 0.1667, 0.1667, 0.1638], ["Si", 0.3333, 0.5, 0.1638], ["Si", 0.5, 0.8333, 0.1638], ["Si", 0.5, 0.3333, 0.1638], ["Si", 0.6667, 0.6667, 0.1638], ["Si", 0.8333, 0.0, 0.1638], ["Si", 0.6667, 0.1667, 0.1638], ["Si", 0.8333, 0.5, 0.1638], ["Si", 0.0, 0.8333, 0.1638], ["Si", 0.0, 0.3333, 0.1638], ["C", 1.0, 0.5, 0.1774], ["C", 0.1667, 0.8333, 0.1774], ["C", 0.0, 0.0, 0.1774], ["C", 0.1667, 0.3333, 0.1774], ["C", 0.3333, 0.6667, 0.1774], ["C", 0.3333, 0.1667, 0.1774], ["C", 0.5, 0.5, 0.1774], ["C", 0.6667, 0.8333, 0.1774], ["C", 0.5, 1.0, 0.1774], ["C", 0.6667, 0.3333, 0.1774], ["C", 0.8333, 0.6667, 0.1774], ["C", 0.8333, 0.1667, 0.1774], ["Si", 1.0, 0.5, 0.2184], ["Si", 0.1667, 0.8333, 0.2184], ["Si", 0.0, 0.0, 0.2184], ["Si", 0.1667, 0.3333, 0.2184], ["Si", 0.3333, 0.6667, 0.2184], ["Si", 0.3333, 0.1667, 0.2184], ["Si", 0.5, 0.5, 0.2184], ["Si", 0.6667, 0.8333, 0.2184], ["Si", 0.5, 1.0, 0.2184], ["Si", 0.6667, 0.3333, 0.2184], ["Si", 0.8333, 0.6667, 0.2184], ["Si", 0.8333, 0.1667, 0.2184], ["C", 0.1667, 0.6667, 0.2321], ["C", 0.3333, 0.0, 0.2321], ["C", 0.1667, 0.1667, 0.2321], ["C", 0.3333, 0.5, 0.2321], ["C", 0.5, 0.8333, 0.2321], ["C", 0.5, 0.3333, 0.2321], ["C", 0.6667, 0.6667, 0.2321], ["C", 0.8333, 0.0, 0.2321], ["C", 0.6667, 0.1667, 0.2321], ["C", 0.8333, 0.5, 0.2321], ["C", 0.0, 0.8333, 0.2321], ["C", 0.0, 0.3333, 0.2321], ["H", 0.1667, 0.6667, 0.2553], ["H", 0.3333, 0.0, 0.2553], ["H", 0.1667, 0.1667, 0.2553], ["H", 0.3333, 0.5, 0.2553], ["H", 0.5, 0.8333, 0.2553], ["H", 0.5, 0.3333, 0.2553], ["H", 0.6667, 0.6667, 0.2553], ["H", 0.8333, 0.0, 0.2553], ["H", 0.6667, 0.1667, 0.2553], ["H", 0.8333, 0.5, 0.2553], ["H", 0.0, 0.8333, 0.2553], ["H", 0.0, 0.3333, 0.2553], ["O", 0.4622, 0.1647, 0.915], ["O", 0.5426, 0.7937, 0.9114], ["O", 0.7208, 0.7932, 0.7317], ["O", 0.5154, 0.5198, 0.9642], ["O", 0.7834, 0.0135, 0.864], ["Al", 0.7956, 0.7601, 0.7003], ["O", 0.3819, 0.4038, 0.6799], ["O", 0.0124, 0.5064, 0.6293], ["N", 0.171, 0.7128, 0.7991], ["O", 0.5624, 0.4144, 0.8507], ["O", 0.1262, 0.1265, 0.6898], ["Y", 0.5913, 0.5809, 0.8103], ["Y", 0.7007, 0.4049, 0.7458], ["Al", 0.7605, 0.5052, 0.6568], ["N", 0.2139, 0.4591, 0.8035], ["Al", 0.6445, 0.15, 0.6453], ["Al", 0.8019, 0.1776, 0.878], ["O", 0.3076, 0.1676, 0.6313], ["O", 0.9985, 0.5126, 0.9636], ["N", 0.0835, 0.1245, 0.822], ["Y", 0.1529, 0.9985, 0.7252], ["N", 0.5034, 0.9945, 0.9604], ["O", 0.1153, 0.1906, 0.7453], ["Al", 0.2821, 0.6347, 0.7837], ["N", 0.1356, 0.7959, 0.9073], ["Y", 0.5498, 0.8454, 0.8669], ["Y", 0.2177, 0.0037, 0.9334], ["N", 0.9888, 0.8158, 0.6993], ["O", 0.5856, 0.0575, 0.6795], ["Al", 0.6641, 0.806, 0.7672], ["O", 0.4748, 0.4775, 0.6279], ["O", 0.3967, 0.3434, 0.8018], ["N", 0.7118, 0.8767, 0.9604], ["O", 0.7035, 0.2576, 0.7756], ["O", 0.3388, 0.6517, 0.9649], ["Al", 0.607, 0.934, 0.9379], ["O", 0.1865, 0.9518, 0.8515], ["O", 0.5105, 0.4796, 0.9044], ["O", 0.3546, 0.6775, 0.6307], ["N", 0.8153, 0.1491, 0.6343], ["O", 0.9716, 0.9928, 0.6293], ["Y", 0.3283, 0.3779, 0.9382], ["Al", 0.1848, 0.808, 0.8694], ["Al", 0.0701, 0.2299, 0.7098], ["O", 0.8226, 0.6509, 0.631], ["O", 0.9196, 0.5867, 0.7404], ["Al", 0.2314, 0.3124, 0.8218], ["O", 0.1797, 0.8399, 0.6309], ["O", 0.8819, 0.4886, 0.6819], ["O", 0.4789, 0.0521, 0.8009], ["N", 0.6722, 0.3298, 0.6351], ["O", 0.985, 0.3224, 0.8707], ["O", 0.8543, 0.786, 0.8944], ["Al", 0.6011, 0.0688, 0.7715], ["O", 0.1292, 0.3068, 0.9657], ["Y", 0.1961, 0.6516, 0.9339], ["Y", 0.3414, 0.8293, 0.6619], ["Y", 0.9518, 0.6878, 0.782], ["N", 0.7225, 0.9972, 0.7671], ["Y", 0.5387, 0.6563, 0.6595], ["O", 0.178, 0.8286, 0.9646], ["Y", 0.1287, 0.5465, 0.8387], ["O", 0.541, 0.6552, 0.8513], ["Y", 0.9443, 0.1191, 0.9403], ["O", 0.8268, 0.6516, 0.9638], ["O", 0.4897, 0.682, 0.7828], ["O", 0.8278, 0.5208, 0.9125], ["N", 0.1032, 0.1564, 0.9052], ["Y", 0.6235, 0.3441, 0.8905], ["Al", 0.3216, 0.3293, 0.6462], ["O", 0.091, 0.926, 0.7711], ["Y", 0.6957, 0.9862, 0.7149], ["Al", 0.833, 0.4975, 0.9502], ["Al", 0.5916, 0.1629, 0.9401], ["O", 0.6644, 0.8341, 0.6271], ["O", 0.2147, 0.4719, 0.912], ["Al", 0.4632, 0.4875, 0.8685], ["O", 0.5173, 0.0368, 0.7365], ["N", 0.6821, 0.3293, 0.9619], ["Al", 0.9454, 0.6862, 0.8938], ["O", 0.1503, 0.4134, 0.6993], ["O", 0.2761, 0.3846, 0.8595], ["Y", 0.9973, 0.0034, 0.8645], ["O", 0.5106, 0.4481, 0.7404], ["O", 0.7326, 0.5003, 0.794], ["N", 0.7288, 0.1245, 0.9181], ["O", 0.027, 0.9995, 0.9642], ["Y", 0.6133, 0.2824, 0.8171], ["O", 0.3303, 0.1917, 0.9647], ["O", 0.7633, 0.8836, 0.678], ["Y", 0.3099, 0.4027, 0.7613], ["Al", 0.2599, 0.5978, 0.7096], ["Y", 0.2487, 0.9552, 0.807], ["Al", 0.486, 0.1007, 0.7039], ["Y", 0.1142, 0.9634, 0.6592], ["O", 0.7891, 0.7855, 0.7912], ["Al", 0.1358, 0.3276, 0.8872], ["O", 0.4938, 0.0005, 0.6282], ["O", 0.891, 0.1771, 0.7014], ["O", 0.3067, 0.9988, 0.6915], ["Y", 0.9572, 0.0408, 0.783], ["Y", 0.9838, 0.3646, 0.663], ["O", 0.3094, 0.7525, 0.86], ["Al", 0.812, 0.9803, 0.645], ["O", 0.0048, 0.6501, 0.8596], ["O", 0.2707, 0.5835, 0.7469], ["N", 0.6787, 0.5787, 0.6847], ["O", 0.4275, 0.7173, 0.6917], ["Al", 0.5221, 0.4282, 0.7021], ["O", 0.6917, 0.2351, 0.8586], ["O", 0.1659, 0.681, 0.696], ["Al", 0.9887, 0.6425, 0.7041], ["O", 0.1682, 0.3323, 0.6313], ["O", 0.5583, 0.2845, 0.7068], ["Y", 0.6786, 0.6921, 0.9299]]}, "definitions": "The barrier for holes is the channel's valence edge less the insulator's, and that for electrons is the insulator's conduction edge less the channel's. By our own rule, the glass's valence edge passes over one filled level for every 20 anions, which in oxides usually puts it 0.2 to 0.7 eV under the highest, and with nitrogen can put it further. Its conduction edge passes over up to as many empty levels that are spread over fewer than ten atoms.", "run_times": ["r²SCAN and HSE06 on the channel's crystal (8 atoms): 8 s on 16 vCPUs (Intel Xeon).", "melt, quench and vibrations of the glass with PET-MAD, 6 runs (109 atoms): 2,263 to 2,664 s each on 4 vCPUs (AMD EPYC).", "r²SCAN relaxation of the glass in the DFT code, 6 runs (109 atoms): 154 to 628 s each on 16 vCPUs (AMD EPYC, Intel Xeon).", "levels of the glass in the DFT code, once with HSE06 and twice with dielectric-dependent PBE0, 6 runs (109 atoms): 159 to 283 s each on 16 vCPUs (AMD EPYC).", "melt and quench of the insulator on the channel with PET-MAD, 10 runs (283 atoms): 1,010 to 1,632 s each on 16 vCPUs (AMD EPYC, Intel Xeon).", "r²SCAN relaxation of the stack in the DFT code, 10 runs (379 atoms): 180 to 387 s each on 16 vCPUs (AMD EPYC, Intel Xeon)."]}